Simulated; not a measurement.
{"formula": "Bi3InO7", "space_group": "C222_1", "property": "electric field gradients and quadrupole couplings", "method": {"name": "r²SCAN", "program": "dft", "known_error": "In our tests on 74 crystals, 83 quadrupole couplings of various elements lay typically 10% from the measured ones, and within 25% four times in five, though small ones can be far off."}, "notes": ["The gradients are for atoms at rest. Vzz is the tensor's principal value of largest size. A coupling is the size of eQVzz/h, for the isotope's tabulated quadrupole moment Q (Stone, IAEA, INDC(NDS)-0833, 2021, and for Bi arXiv:2503.19488). A site's number counts its element's sites in the structure's order. The gradients are calculated with harder PAW data than usual, which can change the gradients at elements other than Bi by about a tenth.", "Spin–orbit coupling is left out, which can move the gradients at and beside Bi and In. In our tests it moved some heavy elements' by next to nothing, and Bi's in Bi₂Se₃ by over half.", "The remaining notes are on the crystal's structure and ground state.", "The gap of an oxide of Zn, Cd, In or tetravalent Sn in r²SCAN is often half the real one."], "caution": "Some of these results are doubtful; see the notes after them.", "structure": {"cell": {"a": 7.806, "b": 10.663, "c": 7.648}, "sites": [["Bi", "4a", 0.0421, 0, 0], ["Bi", "8c", 0.231, 0.2653, 0.765], ["In", "4a", 0.5083, 0, 0], ["O", "4b", 0, 0.1488, 0.25], ["O", "4b", 0, 0.5913, 0.25], ["O", "4b", 0, 0.8502, 0.25], ["O", "8c", 0.1988, 0.357, 0.04], ["O", "8c", 0.2182, 0.3849, 0.4471]], "relaxed_in": "r²SCAN", "starting_structure": "a calculated one from the Alexandria database"}, "values": {"sites": {"Bi1": {"Vzz_1e21_V_per_m2": -24.4, "asymmetry": 0.79, "Vzz_axis": "along a", "isotope": "209Bi", "quadrupole_coupling_size_MHz": 249, "highest_NQR_line_MHz": 39.3}, "Bi2": {"Vzz_1e21_V_per_m2": -17.3, "asymmetry": 0.56, "Vzz_axis": "at 48° to its shortest bond (to O)", "isotope": "209Bi", "quadrupole_coupling_size_MHz": 177, "highest_NQR_line_MHz": 28.7}, "In": {"Vzz_1e21_V_per_m2": 7.7, "asymmetry": 0.63, "isotope": "115In", "quadrupole_coupling_size_MHz": 144, "highest_NQR_line_MHz": 23.2}, "O1": {"Vzz_1e21_V_per_m2": 11.7, "asymmetry": 0.06, "isotope": "17O", "quadrupole_coupling_size_MHz": 7.26, "highest_NQR_line_MHz": 2.17}, "O2": {"Vzz_1e21_V_per_m2": 2.3, "asymmetry": 0.55, "isotope": "17O", "quadrupole_coupling_size_MHz": 1.42, "highest_NQR_line_MHz": 0.405}, "O3": {"Vzz_1e21_V_per_m2": -5.21, "asymmetry": 0.44, "isotope": "17O", "quadrupole_coupling_size_MHz": 3.22, "highest_NQR_line_MHz": 0.934}, "O4": {"Vzz_1e21_V_per_m2": -7.9, "asymmetry": 0.74, "isotope": "17O", "quadrupole_coupling_size_MHz": 4.89, "highest_NQR_line_MHz": 1.35}, "O5": {"Vzz_1e21_V_per_m2": -5.82, "asymmetry": 0.81, "isotope": "17O", "quadrupole_coupling_size_MHz": 3.61, "highest_NQR_line_MHz": 0.983}}}, "ground_state": {"method": "r²SCAN", "program": "dft", "energy_above_hull_meV_per_atom": 87, "magnetic_order": "none"}, "notes_on_the_results": {"notes": ["By Löwdin's projections, Bi1's p orbital along the axis of Vzz holds 0.55 electrons, and the two across it 0.52 each on average; Bi2's p orbital along the axis of Vzz holds 0.58 electrons, and the two across it 0.54 each on average. These counts move charge from anions to cations, so they compare only between sites with like neighbours, and to about 0.03 electron. In our tests an imbalance of under 0.2 electron followed the gradient poorly.", "Where the asymmetry is near 1, Vzz's sign and axis say little.", "The remaining notes are on the crystal's structure and ground state.", "The crystal lies 87 meV per atom above another structure of this formula, one from our own calculations in space group Ima2."]}, "run_times": {"this_property": ["r²SCAN single point with electric field gradients (22 atoms, 128 k-points, 800 eV cutoff): 1.8 min on 4 vCPUs (AMD EPYC).", "r²SCAN single point (22 atoms, 128 k-points): 55 s on 4 vCPUs (AMD EPYC).", "Together these used 11 vCPU-minutes."]}}